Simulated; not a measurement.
{"formula": "Rh2MnGe", "space_group": "Fm-3m", "property": "a structure, formation energy and energy above competing phases from up to four learned potentials", "method": {"name": "a look by learned potentials, starting from the crystal as relaxed in r²SCAN", "program": "UPET 0.3.1; MACE 0.3.16; ASE 3.30", "run_in": "the learned potential PET-OMATPES", "as_run": ["Learned potentials relaxed the crystal again, with its symmetry kept, so the structure and all values here come from their relaxations and not from DFT's. They give no moments and no gap. This is PET-OMATPES's structure."], "in_general": "Up to four learned potentials, and not DFT, relax the crystal, its elements and its likeliest competing phases: PET-MAD 1.6 and PET-OMATPES, which learned r²SCAN, and PET-OMat and MACE-MPA-0, which learned PBE. The first that suits it gives the values. None has dispersion or tells magnetic orders apart. For nine in ten dense, nonmagnetic crystals, volume was within 1% of r²SCAN's, and energy above competing phases within 25 meV per atom. ASE relaxes each structure, and our own scripts compare their energies. A gas is taken as a solid, with a fixed correction to r²SCAN's gas in the potentials that learned that functional.", "caveats": ["In our tests against r²SCAN, PET-OMATPES's formation energies were typically 0.05 eV too low for each Mn (with a scatter of 0.07)."]}, "notes": ["potential | learned from | space group | volume (Å³ per atom) | formation energy (eV per atom) | height above the lowest mixture (meV per atom)", "In our tests against r²SCAN, PET-OMATPES's formation energies were typically 0.05 eV too low for each Mn (with a scatter of 0.07).", "Fixed settings of the potentials' relaxations of a crystal and its competing phases, unless a run says otherwise: BFGS moves the atoms and the cell together, in steps of up to 0.15 Å, until the forces are under 0.003 eV/Å or ten energies in a row lie within 0.04 meV per atom. It stops after 300 steps, or fewer in a cell of over 20 atoms, and has then settled only if its energy moved by under 2 meV per atom in the last fifth of those steps."], "caution": "Some of these results are doubtful; see the notes after them.", "values": {"volume_in_a_learned_potential_at_its_own_relaxed_structure_in_Å³_per_atom": 13.77, "formation_energy_in_a_learned_potential_at_its_own_relaxed_structures_in_eV_per_atom": -0.627, "energy_above_competing_phases_in_a_learned_potential_at_its_own_relaxed_structures_in_meV_per_atom": -27}, "structure": {"cell": {"a": 6.036}, "sites": [["Rh", "8c", 0.25, 0.25, 0.25], ["Mn", "4a", 0, 0, 0], ["Ge", "4b", 0.5, 0.5, 0.5]], "relaxed_in": "r²SCAN", "starting_structure": "a calculated one from the Materials Project"}, "notes_on_the_results": {"notes": ["Learned potentials relaxed the crystal again, with its symmetry kept, so the structure and all values here come from their relaxations and not from DFT's. They give no moments and no gap. This is PET-OMATPES's structure.", "Relaxed Rh₂MnGe: space group Fm-3m, 4 atoms in the primitive cell, 13.77 Å³ per atom, 10.05 g/cm³", "{\"group\": \"Fm-3m\", \"cell\": {\"a\": 6.04}, \"sites\": [[\"Rh\", \"8c\", 0.25, 0.25, 0.25], [\"Mn\", \"4a\", 0, 0, 0], [\"Ge\", \"4b\", 0.5, 0.5, 0.5]]}", "Neighbours: Rh has 4 Ge at 2.62 Å, 4 Mn at 2.62 Å and 6 Rh at 3.02 Å. Mn has 8 Rh at 2.62 Å and 6 Ge at 3.02 Å. Ge has 8 Rh at 2.62 Å and 6 Mn at 3.02 Å.", "PET-OMATPES | r²SCAN | Fm-3m | 13.77 | −0.627 | −27", "PET-OMat | PBE | Fm-3m | 13.99 | −0.415 | −16", "MACE-MPA-0 | PBE | Fm-3m | 14.09 | −0.444 | −24", "Each potential's energies are on its own scale. It relaxed the elements too, and the listed phases that were likeliest to compete: 7 compounds of other formulas. In PET-OMATPES the energy above these competing phases is −27 meV per atom, which is the height above the mixture.", "PET-MAD is left out, since it learned from calculations without spin. Given the above, the following numbers count as no result, and can be far off. PET-MAD gave a volume of 13.09 Å³ per atom, a formation energy of 0.038 eV per atom and a height of 321 meV per atom above the lowest mixture.", "In PET-OMATPES, PET-OMat and MACE-MPA-0, the lowest mixture is 75% Mn₂Rh₃Ge (structure by analogy, space group P-3m1) and 25% RhGe (from the Materials Project, space group Pnma), by atoms. In PET-MAD, it is 50% RhGe (from the Materials Project, space group Pnma), 25% elemental Mn (space group I-43m) and 25% elemental Rh (space group Fm-3m), by atoms.", "Relaxing the crystal took 2 steps in PET-OMATPES (from PET-OMat's result), 3 steps in PET-OMat and 3 steps in MACE-MPA-0."]}, "run_times": {"this_calculation": ["The learned potentials MACE-MPA-0, PET-MAD, PET-OMat and PET-OMATPES, relaxation in each, 14 runs: from 18 s (4 atoms) to 40 s (8 atoms) on 4 vCPUs, summing to 5.4 min."]}}